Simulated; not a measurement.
{"formula": "RbLaSiSe4", "space_group": "P2_1", "property": "refractive index and optical absorption", "method": {"name": "r²SCAN+rVV10 by independent particles, moved to HSE06's gap, without excitons, local fields, phonons or spin–orbit coupling", "program": "dft", "known_error": "In our tests on 54 crystals with direct gaps over 1.2 eV, it missed the refractive index measured below the gap by 3% on average, while Abbe numbers were about a quarter too high, and absorption near the edge was often only half the measured."}, "notes": ["r²SCAN+rVV10 misplaces the f levels of La, so the transitions from or to them are unreliable.", "The onsets share the error of HSE06's gap. In our tests on 150 semiconductors to which it gave 1 to 4 eV, HSE06 missed the measured gap by 0.3 eV on average, and was up to about 1 eV too narrow in ionic ones.", "Coordinates of k are in the reciprocal axes of the conventional cell.", "The remaining notes are on the crystal's structure and ground state.", "The gap in r²SCAN+rVV10 is typically 20 to 30% too narrow, by our tests."], "caution": "Some of these results are doubtful; see the notes after them.", "values": {"refractive_index_at_long_wavelengths": 2.3, "electronic_permittivity": 5.3, "refractive_index_at_589_nm": 2.43, "refractive_index_at_589_nm_by_polarisation": {"nearly perpendicular to the ab plane": 2.36, "along b": 2.45, "at 9° from a": 2.48}, "birefringence_at_long_wavelengths": 0.09, "birefringence_at_589_nm": 0.121, "abbe_number": 13, "onset_of_direct_absorption_at_1_per_μm_eV": 3.37, "onset_above_band_gap_eV": 0.32, "onset_of_direct_absorption_at_10_per_μm_eV": 3.62, "direct_absorption_at_589_nm_per_μm": 0, "efficiency_of_an_ideal_solar_cell_0.5_μm_thick_by_direct_absorption_percent": 1.9}, "structure": {"cell": {"a": 6.783, "b": 7.007, "c": 9.289, "beta": 108.8}, "sites": [["Rb", "2a", 0.2304, 0, 0.4334], ["La", "2a", 0.2683, 0.0149, 0.9493], ["Si", "2a", 0.2937, 0.4872, 0.1841], ["Se", "2a", 0.1005, 0.4889, 0.34], ["Se", "2a", 0.0989, 0.4524, 0.9349], ["Se", "2a", 0.4708, 0.745, 0.7694], ["Se", "2a", 0.4945, 0.7539, 0.2188]], "relaxed_in": "r²SCAN+rVV10", "starting_structure": "a guess, made by putting other elements into another crystal's structure, and relaxing or resizing it with learned potentials"}, "ground_state": {"method": "r²SCAN+rVV10", "program": "dft", "energy_above_hull_meV_per_atom": 0, "magnetic_order": "none"}, "notes_on_the_results": {"notes": ["Every transition is moved up by 0.47 eV, which makes the least direct gap 3.17 eV, as in HSE06. The band gap in HSE06 is 3.05 eV, and without phonons nothing is absorbed between the two.", "The transition across r²SCAN+rVV10's least direct gap, at the zone-boundary point k = (0.5, 0, −0.5), is forbidden or nearly so: its Kane energy 2|p|²/m is under 0.01 eV. The first transition at that point whose mean Kane energy is 1 eV or more lies 0.49 eV higher.", "Some polarisation reaches 1 per μm at 3.27 eV, and at 3.45 eV all of them do, a spread of 0.18 eV. The first polarisation lies along b and the last nearly perpendicular to the bc plane, 90° apart.", "Up to 10 eV, the mean ε₂, smoothed by 0.1 eV, has a peak of 8.8 at 6.8 eV.", "Sunlight (AM1.5G) offers 1.6 mA/cm² above the band gap of 3.05 eV, of which a film 500 nm thick on a mirror, with no reflection at its front, absorbs 0.8 by direct transitions. With only the radiative loss of a perfect absorber with that gap, a film's efficiency would be 1.9%.", "Spin–orbit coupling, which is left out, narrows the band gap by 0.06 eV, and may move the onsets by as much."]}, "run_times": {"this_property": ["HSE06 single point with band energies (14 atoms, 24 k-points, bands at 7 k-points): 51 s on 16 vCPUs (Intel Xeon).", "r²SCAN+rVV10 single point with independent-particle optics (14 atoms, 48 k-points, 24-point k-mesh for the optics, 186 bands, k·p interpolation between the k-points): 2.9 min on 4 vCPUs (Intel Xeon).", "r²SCAN+rVV10 single point with independent-particle optics (14 atoms, 48 k-points, 1 k-point for the optics, 55 empty bands): 1.8 min on 4 vCPUs (Intel Xeon).", "Together these used 32 vCPU-minutes."]}}